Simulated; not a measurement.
{"formula": "Cs3F2", "space_group": "I4_1md", "property": "band gap", "method": {"name": "HSE06, without phonons or spin–orbit coupling", "program": "dft", "known_error": "In our tests HSE06 closed several narrow gaps, of up to 0.3 eV, and an optical one of 0.75 eV. A zero can also be false where the real crystal has a lower symmetry."}, "notes": ["The calculation keeps the crystal's symmetry, so it could miss a gap that needs orbitals or charges to order, or atoms to pair."], "structure": {"cell": {"a": 8.678, "c": 13.584}, "sites": [["Cs", "4a", 0, 0, 0], ["Cs", "8b", 0, 0.236, 0.7035], ["F", "8b", 0, 0.2888, 0.9079]], "relaxed_in": "r²SCAN+rVV10", "starting_structure": "a calculated one from the Alexandria database"}, "values": {"band_gap_eV": 0.0}, "ground_state": {"method": "r²SCAN+rVV10", "program": "dft", "energy_above_hull_meV_per_atom": 107, "band_gap_eV": 0.0, "magnetic_order": "none"}, "notes_on_the_results": {"notes": ["The valence and conduction bands overlap, by at least 0.27 eV."]}, "run_times": {"this_property": ["HSE06 single point with band energies (10 atoms, 3×3×3 k-mesh, bands at 8 k-points): 57 s on 16 vCPUs (Intel Xeon)."]}}